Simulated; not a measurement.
{"formula": "AgPdP2O7", "space_group": "C2", "property": "band gap and magnetic moments under pressure", "method": {"name": "r²SCAN, from cells of slightly less and more volume with the shape and atoms relaxed, at 0 K", "program": "dft", "known_error": "In our tests of r²SCAN on nine mostly stiff crystals without moments, the gap's dE/d ln V was on average 1.0 eV from the measured one and its dE/dP 7 meV per GPa, though a soft crystal's error per GPa can be many times that, and those tests say nothing of a magnet's slopes."}, "notes": ["The remaining notes are on the crystal's structure and ground state.", "r²SCAN can choose the wrong magnetic order, or give one to a crystal that really has none."], "caution": "Some of these results are doubtful; see the notes after them.", "structure": {"cell": {"a": 6.896, "b": 8.82, "c": 4.496, "beta": 104.25}, "sites": [["Ag", "2a", 0, 0, 0], ["Pd", "2a", 0, 0.3873, 0], ["P", "4c", 0.2039, 0.7105, 0.4167], ["O", "2b", 0, 0.7585, 0.5], ["O", "4c", 0.1361, 0.2023, 0.2756], ["O", "4c", 0.1861, 0.5582, 0.2613], ["O", "4c", 0.2418, 0.8448, 0.2242]], "relaxed_in": "r²SCAN", "starting_structure": "a calculated one from the Open Quantum Materials Database"}, "values": {"gap_slope_with_pressure_meV_per_GPa": -0.3, "gap_slope_with_log_volume_eV": 0.03, "least_direct_gap_slope_with_log_volume_eV": -0.23, "log_moment_slope_with_log_volume": 0.64, "hydrostatic_bulk_modulus_GPa": 111}, "ground_state": {"method": "r²SCAN", "program": "dft", "energy_above_hull_meV_per_atom": 40, "band_gap_eV": 0.26, "magnetic_order": "antiferromagnetic"}, "notes_on_the_results": {"notes": ["With 1% less and more volume (steps of 0.01 in ln V), and the shape and atoms relaxed, in the same magnetic order, the pressure changes by +1.14 and −1.08 GPa, which is a bulk modulus of 111 GPa. Each 1% of volume changes a by 0.28%, b by 0.28% and c by 0.52%, and the angles too.", "The r²SCAN gap changes by 0 meV when squeezed and by 0 meV when stretched, so dE/d ln V is 0.03 eV and dE/dP is −0.3 meV per GPa.", "The least direct gap changes by +2 meV when squeezed and by −2 meV when stretched, so its dE/d ln V is −0.23 eV and its dE/dP is 2.1 meV per GPa.", "The integral of the spin density's size, which is 0.19 μB per atom, changes by −0.64% when squeezed and by +0.64% when stretched, so d ln m/d ln V is 0.64.", "A slope of under 1 eV in the volume is within the method's error, so even its sign is unsure.", "The remaining notes are on the crystal's structure and ground state.", "Without a U, the gap in r²SCAN of a compound with moments on an open d shell can be several times too narrow."]}, "run_times": {"this_property": ["r²SCAN relaxation in a fixed cell, 7 runs (22 atoms, 144 k-points, spin-polarised): from 30 s (2 steps) to 64 s (7 steps) on 16 vCPUs (AMD EPYC), summing to 5.9 min.", "r²SCAN single point with band energies, 3 runs (22 atoms, 144 k-points, spin-polarised): from 56 s (bands at 149 k-points) to 69 s (bands at 172 k-points) on 16 vCPUs (AMD EPYC), summing to 3.1 min.", "Together these used 2.4 vCPU-hours."]}}